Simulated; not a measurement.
{"formula": "Ba(N3)2", "space_group": "P2_1/m", "property": "the electronic and static permittivities, Born charges and optical vibrations at Γ", "method": {"name": "the dielectric response, starting from the crystal as relaxed in r²SCAN0", "program": "our DFT code", "run_in": "r²SCAN0", "by_quantity": ["birefringence: r²SCAN0, of the electrons alone, at long wavelengths; in size", "refractive index: r²SCAN0, of the electrons alone, at long wavelengths"], "in_general": "Perturbation theory gives the electronic permittivity and, except in most magnets, the Born charges. Where it can't take the ground state's functional, another stands in. Harmonic vibrations give the ions' part. Against measurements, r²SCAN's electronic permittivity was typically 5% off (HSE06's 2%), at worst 31% high or 66% low, and the top frequency 3%. Across 120 crystals, r²SCAN's static permittivity was typically 4% off below 20, and 21% above. Our DFT code gives the electrons' response and force constants. A repeat uses VASP. Our own scripts take slopes where runs give only forces or Berry phases, impose symmetry and sum rules, find the modes, and apply Gonze and Lee's formulas.", "caveats": ["Our DFT code calculated the response to a field and the vibrations at Γ by perturbation theory in r²SCAN0, for the relaxed crystal. The force constants come from a coarser k-mesh than usual, and are corrected by the change that r²SCAN shows between the two. The field's k-mesh was a little too coarse. So the response is corrected by two thirds of the change that r²SCAN shows from that mesh to a converged one, since HSE06's electronic permittivity changed by about that share in our tests."]}, "structure": {"cell": {"a": 5.439, "b": 4.377, "c": 9.593, "beta": 99.21}, "sites": [["Ba", "2e", 0.1717, 0.25, 0.2175], ["N", "2e", 0.1402, 0.25, 0.9027], ["N", "2e", 0.3506, 0.25, 0.8917], ["N", "2e", 0.5594, 0.25, 0.8833], ["N", "2e", 0.7082, 0.25, 0.3345], ["N", "2e", 0.7416, 0.25, 0.4571], ["N", "2e", 0.7746, 0.25, 0.5799]], "relaxed_in": "r²SCAN0", "starting_structure": "a measured one from the Crystallography Open Database"}, "values": {"electronic_permittivity": 2.82, "static_permittivity": 6.8, "refractive_index": 1.678, "birefringence": 0.299, "lowest_optical_vibration_at_Γ_in_cm⁻¹": 45, "highest_vibration_at_Γ_without_the_longitudinal_shift_in_cm⁻¹": 2275, "highest_vibration_at_Γ_with_the_longitudinal_shift_in_cm⁻¹": 2328}, "notes_on_the_results": {"notes": ["Our DFT code calculated the response to a field and the vibrations at Γ by perturbation theory in r²SCAN0, for the relaxed crystal. The force constants come from a coarser k-mesh than usual, and are corrected by the change that r²SCAN shows between the two. The field's k-mesh was a little too coarse. So the response is corrected by two thirds of the change that r²SCAN shows from that mesh to a converged one, since HSE06's electronic permittivity changed by about that share in our tests. Uncorrected, its mean is 2.79.", "Electronic permittivity ε∞, with the ions held: 2.26 along b, and from 2.93 to 3.25 in the plane of a and c, with a mean of 2.82. Well below the gap and above the vibrations, the mean gives a refractive index of 1.678, and the birefringence is 0.299.", "Born charges in e, as means over directions, with their range over an element's sites: Ba +2.85, N −1.64 to +1.55.", "Static permittivity, with the ions free and the cell held: 5.14 along b, and from 7.22 to 7.98 in the plane of a and c, with a mean of 6.78. Of the 3.96 that the ions add to the mean, 1.24 comes from the vibration at 145 cm⁻¹ (kinetic energy 70% N and 30% Ba), 1.21 from that at 123 cm⁻¹ (66% N and 34% Ba) and 0.48 from that at 119 cm⁻¹ (82% N and 18% Ba). The lowest vibration that adds 0.1 or more is at 108 cm⁻¹ (95% N), and adds 0.14. The polar vibrations' mean frequency, weighted by what each adds and taken over inverse squares, is 138 cm⁻¹.", "Optical vibrations at Γ, without the longitudinal shift, run from 45 to 2275 cm⁻¹, and number 39. The lowest one's kinetic energy is 73% Ba and 27% N, and the highest one's 100% N. With the field that a long polar wave brings, the highest frequency in any direction is 2328 cm⁻¹."]}, "run_times": {"this_calculation": ["Our DFT code, r²SCAN0 DFPT Γ-point phonons with their ground state (14 atoms, 18 k-points): 13 min on 16 vCPUs (Intel Xeon).", "Our DFT code, r²SCAN DFPT Γ-point phonons with their ground state, 2 runs (14 atoms): 44 s (18 k-points) and 82 s (48 k-points) on 16 vCPUs (AMD EPYC).", "Our DFT code, r²SCAN0 single point (14 atoms, 12 k-points): 13 s on 16 vCPUs (AMD EPYC).", "Our DFT code, r²SCAN0 DFPT permittivity and Born charges with their ground state (14 atoms, 12 k-points): 2.4 min on 16 vCPUs (Intel Xeon).", "Our DFT code, r²SCAN DFPT permittivity and Born charges with their ground state (14 atoms, 12 k-points): 32 s on 4 vCPUs (AMD EPYC).", "Our DFT code, r²SCAN DFPT permittivity and Born charges with their ground state (14 atoms, 48 k-points): 51 s on 16 vCPUs (Intel Xeon).", "Together these used 4.9 vCPU-hours."]}}